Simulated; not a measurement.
{"formula": "Y2RuZn2", "space_group": "Immm", "property": "Bader charges", "method": {"name": "r²SCAN, with Bader's analysis of the density", "program": "our DFT code", "known_error": "In our tests on over 100 crystals, our DFT code's and VASP's mean charges of an element differed by 0.01 e in the median, and by about 0.3 e at most, in perchlorates, where our DFT code's match a calculation with all the electrons."}, "notes": ["A Bader charge is not an oxidation state: in a salt it's usually smaller, and in an alloy it also counts how the atoms share the space.", "Our own script averages the atoms' charges, and gives any maximum of the density on a bond between two like atoms of a non-metal or metalloid to those atoms.", "Electrons between the atoms, as in an electride, count as an atom's unless the density has a maximum there."], "values": {"mean_charges_e": {"Y": 1.5, "Ru": -1.7, "Zn": -0.65}, "mean_basin_volumes_Å3": {"Y": 17.2, "Ru": 28.3, "Zn": 19.1}}, "structure": {"cell": {"a": 4.711, "b": 4.778, "c": 8.956}, "sites": [["Y", "4i", 0, 0, 0.3148], ["Ru", "2b", 0, 0.5, 0.5], ["Zn", "4g", 0, 0.2494, 0]], "relaxed_in": "r²SCAN", "starting_structure": "a calculated one from the Alexandria database"}, "ground_state": {"method": "r²SCAN", "program": "our DFT code", "energy_above_hull_meV_per_atom": 41, "magnetic_order": "none"}, "repeats": [{"of": "Bader's analysis", "report": ["The program critic2 divided VASP's r²SCAN density of our DFT code's structure among the atoms by Bader's method.", "Bader charges, in e, as each element's mean: Y +1.50, Ru −1.70 and Zn −0.65."]}], "run_times": {"this_property": ["Our DFT code, r²SCAN single point with Bader charges (5 atoms, 864 k-points): 28 s on 4 vCPUs (Intel Xeon)."]}}